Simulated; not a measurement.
{"property": "migration barrier of a dopant or an impurity", "host": "CaF2", "host_structure": "fluorite-type", "guest": "N", "defect": "interstitial N", "charge": 1, "unpaired_electrons": 2, "choice_of_charge": "A rough first look in r²SCAN tried the charges +3, +1, −1 and −3. This one was taken as the lowest of those over part of the gap. It needn't be the stable one at a given Fermi level.", "definition": "The highest point of the lowest path that was found on which the guest can travel without end in at least one direction, counted from the defect's lowest form (a form is a relaxed local minimum), at a fixed charge and spin. As for diffusion in equilibrium, the path needn't pass through that form, though a guest that starts there has to get out of it first. The guest may take a host atom's site while that atom stays beside it (within 3.3 Å for the lowest form, unless the path has a lower one, and about 4.7 Å on the way, or 0.3 Å more in the larger cell). It leaves out the energy to form the defect, and any trapping at others.", "method": "Plane-wave PAW DFT in our DFT code, on the host's r²SCAN lattice, with the supercell fixed and all atoms free. Forms were relaxed from many starts and joined by climbing-image elastic bands, in r²SCAN at 420 eV, in 81 sites with one mean-value k-point. The search then went on from its low forms and hops in 324 sites with the Γ point. In all it took 80 relaxations and 43 bands in r²SCAN. r²SCAN's barrier is from single points on the deciding structures, at 520 eV with one mean-value k-point. HSE06's adds to each of those the change from r²SCAN to HSE06 in the 81-site cell, where both relaxed the forms and the bands. HSE06 had no search of its own. The number of unpaired electrons was held, and a path on which it changes could be lower. A charged cell has a uniform background, and no correction, which would nearly cancel in a barrier. There is no zero-point, thermal, spin–orbit or added dispersion term.", "known_errors": "Against measured barriers of interstitials, r²SCAN missed 13 in covalent semiconductors, mostly silicon, by 0.11 eV on average (at worst 0.75 too low); 5 of H, Li and He in TiO₂, SnO₂ and In₂O₃ by 0.42 eV on average (at worst 1.15 too low); and 10 loosely measured ones, most in nitrides, by 0.43 eV on average (at worst 1.15 too low). HSE06 did about as well. None was of a halogen or in HfO₂, ZrO₂ or Al₂O₃, and a measured barrier can include trapping or be along a harder direction. The search can miss a lower form or path. A second one, with other random starts and twice the effort, moved 3 of 97 barriers by over 0.1 eV. VASP, on the same structures, came within 0.02 eV of 18 r²SCAN barriers of closed-shell defects in hosts with a gap, on average, and 0.11 at worst.", "migration_barrier_eV": {"r2SCAN": 0.65, "HSE06": 0.91}, "r2SCAN_barrier_is_for_travel": "in all three dimensions", "directions": {"about": "These are r²SCAN's as relaxed, and those by extent count from form A. Directions and planes are in the conventional cell, and stand for their equivalents, which together may span more dimensions than one path does. All but the lowest had a lighter search, and so are upper bounds.", "r2SCAN_barriers_by_extent_of_travel_eV": {"in all three dimensions": 0.65}}, "path": {"about": "Structures and energies here are r²SCAN's as relaxed, before the final single points, and energies count from form A. A letter stands for all of a form's copies by symmetry, and a hop may be taken either way. Up to five of the lowest forms are listed, with those on the path. Other atoms than those named may lie well off their sites.", "forms": {"A": {"r2SCAN_energy_eV": 0.0, "is": "N between the sites. Nearest to the guest are 1 F at 1.40 Å."}, "B": {"r2SCAN_energy_eV": 0.25, "is": "N 0.7 Å from a site of F, with a displaced F atom 1.3 Å from it. Nearest to the guest are 1 F at 1.31 Å."}}, "hops": [{"hop": 1, "between": ["A", "B"], "largest_moves": "F by 2.2 Å and N by 2.2 Å", "r2SCAN_energies_along_it_eV": [0.0, 0.14, 0.38, 0.48, 0.44, 0.36, 0.28, 0.25]}, {"hop": 2, "between": ["A", "A"], "largest_moves": "N by 1.0 Å", "r2SCAN_energies_along_it_eV": [0.0, 0.23, 0.65, 0.22, 0.0], "is_the_highest": true}], "a_sequence_of_hops_that_repeats": [1, 1, 2], "at_the_highest_saddle": "Nearest to the guest are 2 F at 1.85 Å."}, "r2SCAN_as_relaxed_by_sites_in_the_supercell_eV": {"81": 0.64, "324": 0.65, "81, for the larger cell's form and saddle": 0.64}, "structures": {"about": "The cells are the host's r²SCAN ones. The atoms are those within 4.5 Å of the guest, in Å from it, as r²SCAN relaxed them. The saddle needn't lie beside the lowest form.", "space_group": "Fm-3m (225)", "conventional_cell_ang": [[5.439, 0.0, 0.0], [0.0, 5.439, 0.0], [0.0, 0.0, 5.439]], "supercell_ang": [[0.0, 0.0, 16.316], [16.316, 0.0, 0.0], [0.0, 16.316, 0.0]], "lowest_form": ["N 0.00 0.00 0.00", "F 0.81 -0.81 0.81", "F 1.15 -1.15 -1.67", "F 1.15 1.67 1.14", "F -1.68 -1.15 1.14", "F -1.66 1.66 1.14", "F -1.66 -1.14 -1.66", "F 1.14 1.66 -1.67", "Ca -0.42 -2.63 -0.42", "Ca -0.42 0.42 2.63", "Ca 2.63 0.42 -0.42", "F -1.60 1.60 -1.61", "Ca -0.27 3.03 -0.27", "Ca -3.03 0.27 -0.27", "Ca -0.27 0.27 -3.03", "F 3.59 -1.06 1.06", "F 1.06 -1.06 3.59", "F 1.06 -3.59 1.06", "F 1.03 1.67 3.84", "F 1.03 -3.84 -1.67", "F 3.84 1.67 1.03", "F 3.84 -1.03 -1.67", "F -1.67 -1.03 3.85", "F -1.67 -3.85 1.03", "Ca 2.52 -2.52 2.52"], "highest_saddle": ["N 0.00 0.00 0.00", "F 1.07 -1.07 -1.07", "F -1.07 1.07 1.07", "F 1.40 1.45 -1.40", "F -1.40 1.40 -1.45", "F -1.45 -1.40 -1.40", "F 1.45 1.40 1.40", "F 1.40 -1.40 1.45", "F -1.40 -1.45 1.40", "Ca -0.08 0.08 -2.83", "Ca 0.08 2.83 -0.08", "Ca 2.83 0.08 0.08", "Ca -0.08 -2.83 0.08", "Ca -2.83 -0.08 -0.08", "Ca 0.08 -0.08 2.83", "F 1.35 -1.35 -3.94", "F -1.35 3.94 1.35", "F 3.94 -1.35 -1.35", "F -3.94 1.35 1.35", "F 1.35 -3.94 -1.35", "F -1.35 1.35 3.94"]}, "warnings_in_any_run_including_those_set_aside": {"cutoff_below_recommended": "The cutoff of 420 eV is below the recommended 500 eV.", "changed_spin": "The magnetic moment of an atom or the cell changed by 0.3 Bohr magnetons between two SCF runs.", "neb_end_point": "The last end point is at least 0.153 eV higher than another geometry on the same side of the energy maximum, so the barrier from this end point is underestimated."}, "run_times": ["a first look at one charge, with several r²SCAN relaxations side by side, in our DFT code (82 atoms): 215 s on 16 vCPUs (AMD EPYC).", "a stretch of the search, which is many r²SCAN relaxations and elastic bands, in our DFT code, 2 runs (82 atoms): 1,124 to 6,227 s each on 16 vCPUs (AMD EPYC).", "r²SCAN single point, in our DFT code, 4 runs (82 atoms): 12 to 19 s each on 16 vCPUs (AMD EPYC).", "a stretch of the search, which is many r²SCAN relaxations and elastic bands, in our DFT code (325 atoms): 5,019 s on 32 vCPUs (AMD EPYC).", "r²SCAN single point, at the higher cutoff and on the finer mesh, in our DFT code, 4 runs (325 atoms): 337 to 404 s each on 16 vCPUs (AMD EPYC).", "relaxations in r²SCAN and then in HSE06, in our DFT code (82 atoms): 199 s on 16 vCPUs (AMD EPYC).", "elastic bands in r²SCAN and then in HSE06, with their ends' relaxations, in our DFT code, 3 runs (82 atoms): 589 to 655 s each on 16 vCPUs (AMD EPYC).", "HSE06 single point, in our DFT code (82 atoms): 124 s on 16 vCPUs (AMD EPYC)."]}